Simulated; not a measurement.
{"formula": "NaBrF6", "space_group": "C2/m", "property": "effective masses", "method": {"name": "r²SCAN+rVV10 without spin–orbit coupling or phonons, as the bare bands' conductivity masses, averaged over each edge's carriers at 300 K", "program": "The DFT code and BoltzTraP2 26.3.1"}, "notes": ["A carrier's mass is the harmonic mean over directions.", "The distance to the next band is the least at one k-point, among the states within 0.1 eV of the edge.", "Coordinates of k are in the reciprocal axes of the conventional cell.", "The remaining notes are on the crystal's structure and ground state.", "The gap of a halide in r²SCAN+rVV10 is typically 25 to 35% too narrow, by our tests."], "caution": "Some of these results are doubtful; see the notes after them.", "structure": {"cell": {"a": 5.448, "b": 8.14, "c": 5.073, "beta": 101.65}, "sites": [["Na", "2a", 0, 0, 0], ["Br", "2d", 0, 0.5, 0.5], ["F", "4i", 0.2414, 0, 0.6918], ["F", "8j", 0.1752, 0.3415, 0.7358]], "relaxed_in": "r²SCAN+rVV10", "starting_structure": "a calculated one from the Alexandria database"}, "values": {"electron_mass_mₑ": 4.3, "electron_masses_by_direction_mₑ": {"at 19° from [101]": 2.1, "along b": 5.3, "at 15° from [10−1]": 23}, "electron_mass_within_layers_mₑ": 3.9, "electron_density_of_states_mass_mₑ": 9.4, "effective_density_of_conduction_states_at_300_K_per_cm3": 7.2e+20, "conduction_bottom_at": "near k = (0.63, 0, 0.24)", "distance_to_the_next_conduction_band_eV": 0.2, "hole_mass_mₑ": 6.1, "hole_masses_by_direction_mₑ": {"at 18° from the normal to the ab plane": 3.4, "along b": 5.9, "at 18° from a": 31}, "hole_mass_within_layers_mₑ": 6.2, "hole_density_of_states_mass_mₑ": 11, "effective_density_of_valence_states_at_300_K_per_cm3": 8.7e+20, "valence_top_at": "near k = (0.63, 0, 0.24)", "distance_to_the_next_valence_band_eV": 1.42}, "ground_state": {"method": "r²SCAN+rVV10", "program": "dft", "energy_above_hull_meV_per_atom": 19, "magnetic_order": "none"}, "notes_on_the_results": {"notes": ["The remaining notes are on the crystal's structure and ground state.", "The crystal lies 19 meV per atom above another structure of this formula, one from our own calculations in space group R-3."], "on_the_method": {"known_error": "We have no test on bands as narrow as its electrons' and holes', whose masses depend strongly on the functional, and whose real carriers often hop as small polarons."}}, "run_times": {"this_property": ["r²SCAN+rVV10 single point with band energies, 2 runs (8 atoms, 84 k-points): 5 s (bands at 2 k-points) and 7 s (bands at 138 k-points) on 4 vCPUs (AMD EPYC).", "r²SCAN+rVV10 single point with band energies, 4 runs (8 atoms, 84 k-points): from 7 s (bands at 291 k-points) to 8 s (bands at 320 k-points) on 16 vCPUs, summing to 31 s.", "BoltzTraP2, band interpolation and Boltzmann transport (8 atoms, 3 bands, 668 irreducible k-points): 8 s on 4 vCPUs (AMD EPYC).", "Together these used 9.6 vCPU-minutes."]}}